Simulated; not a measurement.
{"material": "amorphous Si₀.₈Tm₀.₂O₁.₉ on Si", "family": "amorphous insulators on silicon, germanium and other cubic channels", "design": {"channel": "Si", "host": "Si", "guest": "Tm", "share": 0.2, "nitrogen": 0}, "what": "one cell of amorphous Si₀.₈Tm₀.₂O₁.₉", "formula": "Tm8O76Si32", "method": "Quenched from the melt with the learned potential PET-MAD, which also gave the vibrations, and relaxed with its cell in r²SCAN (our DFT code). The gap with vibrations is from one snapshot, so its difference from the gap at rest is noisy. A gap is at Γ. It passes over one filled level for every 20 anions, and up to as many empty ones that are spread over fewer than ten atoms. The optical permittivity is from r²SCAN in VASP.", "check_against_measurements": {"summary": "This method failed its check, against internal photoemission from one group on 12 channels and photoemission from seven groups on silicon. Between channels, a change in the insulator's conduction edge over the channel's valence edge was 0.68 eV off (root mean square), where 0.5 was allowed and predicting no change gives 0.70. A change of insulator was 0.69 eV off for electrons, against 0.64, and 0.87 for holes, against 0.92. Without silica, both were about twice as far off as predicting no change. Against internal photoemission, the conduction edges of insulators other than silica lay 0.5 eV too low on silicon, on average, and 0.5 eV too high on germanium. Barriers for holes were 0.7 eV too high on average, and Al₂O₃'s and HfO₂'s on silicon 0.9 to 2.3 eV too high. Nine of the alloy channels weren't compared, SiGe among them. The channel's gap, which the barrier for electrons subtracts, is unchecked, as are the density, the permittivity and the bonds.", "properties": {}}, "known_limit": "Where our DFT code holds a lanthanide's 4f shell in the core, it uses pslibrary's PAW files with an added f projector. That projector was set by agreement with VASP, so a repeat in VASP isn't wholly independent.", "caveats": ["The learned potential treated Tm as Lu. DFT has Tm with its 4f shell in the core, so the edges leave out any 4f levels.", "By our own rule, a cell is partly crystallised if its cations' strongest Bragg peak is over half a perfect crystal's. Glassy ones have 0.15 to 0.4 of it, and some lie between.", "The hybrid's gaps of these glasses can miss those of real films by about 2 eV either way. Silica's is 9.9 eV against a measured 8.9 (Afanas'ev and Stesmans, 2000)."], "quench_ps": 13.8, "partly_crystallised": false, "density_g_cm3": 3.179, "optical_permittivity_zz": 2.27, "gap_ev": {"r2scan": 4.881, "hse06": 5.935, "dielectric_dependent_pbe0": 8.603, "dielectric_dependent_pbe0_with_vibrations": 8.582}, "cations": {"Si": {"anions_around": 4.0, "median_bond_angstrom": 1.623}, "Tm": {"anions_around": 6.0, "median_bond_angstrom": 2.256}}, "largest_force_left_ev_angstrom": 0.071, "structure_from_learned_potential": {"lattice_angstrom": [[12.161, 0.0, 0.0], [0.0, 12.161, 0.0], [0.0, 0.0, 12.161]], "sites_fractional": [["O", 0.0174, 0.9802, 0.0611], ["Si", 0.4506, 0.2219, 0.7071], ["O", 0.4458, 0.2061, 0.837], ["O", 0.7164, 0.0474, 0.362], ["Si", 0.0114, 0.3842, 0.7292], ["O", 0.6669, 0.0873, 0.8414], ["Tm", 0.0907, 0.0169, 0.2349], ["O", 0.0433, 0.881, 0.5819], ["Si", 0.4873, 0.8491, 0.7857], ["O", 0.4385, 0.3762, 0.9609], ["O", 0.3757, 0.167, 0.0244], ["Si", 0.4078, 0.7134, 0.9667], ["O", 0.2143, 0.106, 0.1533], ["Tm", 0.8747, 0.8889, 0.1166], ["O", 0.0937, 0.2586, 0.4009], ["O", 0.1974, 0.6784, 0.225], ["Si", 0.3142, 0.4367, 0.6301], ["Si", 0.5915, 0.62, 0.4201], ["O", 0.497, 0.5327, 0.3662], ["Tm", 0.7149, 0.556, 0.1628], ["O", 0.4025, 0.1137, 0.6457], ["O", 0.6715, 0.539, 0.4829], ["O", 0.4065, 0.9977, 0.1702], ["O", 0.2753, 0.7193, 0.9588], ["O", 0.4439, 0.8083, 0.0528], ["Tm", 0.1678, 0.7907, 0.514], ["O", 0.3417, 0.7805, 0.4748], ["O", 0.2722, 0.9623, 0.5472], ["Si", 0.2029, 0.5045, 0.8296], ["O", 0.5608, 0.9892, 0.015], ["O", 0.5461, 0.7119, 0.4983], ["Si", 0.6766, 0.7872, 0.2329], ["O", 0.4227, 0.3441, 0.3984], ["O", 0.0298, 0.4594, 0.423], ["O", 0.9691, 0.3217, 0.0263], ["O", 0.1975, 0.0776, 0.3648], ["O", 0.122, 0.6284, 0.5275], ["Si", 0.8005, 0.3488, 0.2423], ["Tm", 0.3306, 0.9557, 0.3832], ["O", 0.1341, 0.6199, 0.8278], ["O", 0.4148, 0.1103, 0.4172], ["Si", 0.0913, 0.5026, 0.5366], ["Si", 0.9904, 0.4207, 0.1124], ["O", 0.4435, 0.5918, 0.0061], ["Si", 0.3734, 0.4766, 0.0165], ["Si", 0.2775, 0.0705, 0.6223], ["Tm", 0.5897, 0.0595, 0.4711], ["O", 0.8659, 0.4491, 0.1687], ["O", 0.7497, 0.2637, 0.1556], ["O", 0.6412, 0.6742, 0.3031], ["O", 0.1264, 0.401, 0.7968], ["Si", 0.8988, 0.2948, 0.9148], ["O", 0.7366, 0.7291, 0.1289], ["O", 0.9978, 0.2622, 0.673], ["Si", 0.6749, 0.1331, 0.7147], ["Si", 0.0167, 0.35, 0.3505], ["O", 0.6061, 0.8867, 0.8307], ["O", 0.0794, 0.7994, 0.9531], ["O", 0.9111, 0.0063, 0.2601], ["O", 0.6587, 0.0406, 0.6245], ["Si", 0.6584, 0.9758, 0.9191], ["Si", 0.9665, 0.9821, 0.557], ["O", 0.3411, 0.4564, 0.1404], ["Si", 0.3427, 0.1204, 0.1432], ["Si", 0.685, 0.3102, 0.0434], ["O", 0.581, 0.2328, 0.0176], ["O", 0.3002, 0.5127, 0.7378], ["O", 0.2075, 0.169, 0.5651], ["O", 0.21, 0.9707, 0.9412], ["O", 0.4754, 0.8331, 0.6548], ["O", 0.7752, 0.855, 0.2907], ["O", 0.9175, 0.3922, 0.8244], ["O", 0.2645, 0.4946, 0.3577], ["Si", 0.4496, 0.2181, 0.3501], ["Si", 0.2592, 0.9441, 0.8207], ["O", 0.935, 0.1788, 0.8576], ["O", 0.0025, 0.4769, 0.6353], ["O", 0.889, 0.308, 0.3327], ["O", 0.3918, 0.9356, 0.8245], ["O", 0.1579, 0.8614, 0.3398], ["Si", 0.1293, 0.7871, 0.2263], ["O", 0.9356, 0.0465, 0.6721], ["Si", 0.4971, 0.9181, 0.1062], ["Si", 0.3791, 0.474, 0.4086], ["O", 0.2087, 0.8238, 0.7814], ["Si", 0.1711, 0.7366, 0.8777], ["O", 0.1829, 0.8792, 0.1363], ["Si", 0.121, 0.9104, 0.0189], ["O", 0.5757, 0.8685, 0.2048], ["O", 0.5816, 0.2232, 0.3786], ["O", 0.393, 0.4973, 0.5403], ["O", 0.8665, 0.9427, 0.4754], ["Si", 0.9164, 0.1671, 0.7238], ["O", 0.3803, 0.3257, 0.6633], ["O", 0.7706, 0.2933, 0.9439], ["Si", 0.8201, 0.9713, 0.3531], ["O", 0.0004, 0.7935, 0.1999], ["O", 0.6569, 0.4387, 0.0604], ["O", 0.1959, 0.421, 0.57], ["O", 0.2585, 0.4879, 0.9473], ["Tm", 0.6061, 0.3884, 0.4332], ["O", 0.7041, 0.4244, 0.2938], ["O", 0.7895, 0.2009, 0.6997], ["Si", 0.4609, 0.2458, 0.962], ["O", 0.4018, 0.2084, 0.2277], ["O", 0.4974, 0.9138, 0.4494], ["Si", 0.1333, 0.146, 0.4576], ["O", 0.5814, 0.2305, 0.6783], ["O", 0.0589, 0.5233, 0.0793], ["O", 0.7664, 0.9406, 0.9853], ["Tm", 0.1952, 0.5145, 0.2005], ["O", 0.46, 0.733, 0.8463], ["O", 0.0219, 0.0789, 0.4815], ["Si", 0.4611, 0.8097, 0.5246], ["O", 0.059, 0.3751, 0.224], ["O", 0.2223, 0.042, 0.7403]]}, "structure_after_r2scan": {"lattice_angstrom": [[12.324, -0.258, -0.393], [-0.258, 12.338, 0.078], [-0.393, 0.078, 11.926]], "sites_fractional": [["O", 0.0265, 0.9599, 0.0478], ["Si", 0.4479, 0.2287, 0.7077], ["O", 0.4403, 0.2153, 0.8396], ["O", 0.7205, 0.0417, 0.3389], ["Si", 0.0092, 0.3816, 0.7364], ["O", 0.6686, 0.091, 0.8336], ["Tm", 0.0916, 0.0012, 0.2299], ["O", 0.0468, 0.9063, 0.5828], ["Si", 0.4861, 0.8475, 0.7741], ["O", 0.428, 0.3746, 0.9751], ["O", 0.3656, 0.1626, 0.0246], ["Si", 0.4158, 0.7128, 0.9583], ["O", 0.2555, 0.0634, 0.1953], ["Tm", 0.8746, 0.88, 0.108], ["O", 0.0988, 0.2724, 0.4099], ["O", 0.1814, 0.6667, 0.2472], ["Si", 0.3158, 0.4405, 0.635], ["Si", 0.5869, 0.624, 0.4165], ["O", 0.4961, 0.5286, 0.3671], ["Tm", 0.7147, 0.555, 0.1632], ["O", 0.3973, 0.1195, 0.6497], ["O", 0.67, 0.5527, 0.4885], ["O", 0.4421, 0.0009, 0.1623], ["O", 0.2843, 0.7147, 0.9499], ["O", 0.4537, 0.8104, 0.0431], ["Tm", 0.1656, 0.8034, 0.5342], ["O", 0.3265, 0.7866, 0.468], ["O", 0.2715, 0.9665, 0.5496], ["Si", 0.208, 0.4985, 0.8358], ["O", 0.5749, 0.9885, 0.004], ["O", 0.5328, 0.7174, 0.4781], ["Si", 0.6844, 0.7813, 0.2307], ["O", 0.4314, 0.3427, 0.4068], ["O", 0.0303, 0.4705, 0.4263], ["O", 0.9559, 0.3202, 0.0358], ["O", 0.1636, 0.077, 0.3764], ["O", 0.1188, 0.6375, 0.5461], ["Si", 0.8025, 0.354, 0.2475], ["Tm", 0.3146, 0.9676, 0.3792], ["O", 0.1414, 0.6098, 0.8168], ["O", 0.415, 0.1144, 0.4127], ["Si", 0.0895, 0.5113, 0.5471], ["Si", 0.9836, 0.4252, 0.1138], ["O", 0.4532, 0.5938, 0.0007], ["Si", 0.3817, 0.4815, 0.0265], ["Si", 0.2737, 0.0719, 0.627], ["Tm", 0.5942, 0.0545, 0.4449], ["O", 0.8651, 0.4537, 0.1706], ["O", 0.7476, 0.2685, 0.1592], ["O", 0.6398, 0.6703, 0.2973], ["O", 0.1267, 0.3956, 0.8072], ["Si", 0.8855, 0.2958, 0.9173], ["O", 0.74, 0.7271, 0.1263], ["O", 0.9921, 0.2605, 0.683], ["Si", 0.6668, 0.1412, 0.7061], ["Si", 0.0218, 0.3606, 0.3564], ["O", 0.606, 0.8899, 0.8172], ["O", 0.0859, 0.7806, 0.9397], ["O", 0.9152, 0.9974, 0.2539], ["O", 0.6427, 0.0531, 0.6114], ["Si", 0.6633, 0.9774, 0.907], ["Si", 0.9599, 0.9966, 0.5642], ["O", 0.3618, 0.4758, 0.1553], ["Si", 0.3668, 0.1091, 0.1489], ["Si", 0.6801, 0.3117, 0.0431], ["O", 0.5732, 0.2336, 0.0234], ["O", 0.309, 0.5032, 0.7532], ["O", 0.2013, 0.168, 0.5735], ["O", 0.2203, 0.9484, 0.943], ["O", 0.4733, 0.8318, 0.6411], ["O", 0.7844, 0.8456, 0.2964], ["O", 0.9159, 0.3906, 0.8265], ["O", 0.265, 0.4738, 0.3524], ["Si", 0.4566, 0.2237, 0.3538], ["Si", 0.263, 0.9344, 0.8186], ["O", 0.9152, 0.1803, 0.8651], ["O", 0.0017, 0.4738, 0.64], ["O", 0.8947, 0.3133, 0.3377], ["O", 0.3934, 0.9269, 0.816], ["O", 0.1501, 0.8613, 0.341], ["Si", 0.1235, 0.7765, 0.2326], ["O", 0.9225, 0.047, 0.6828], ["Si", 0.5152, 0.9182, 0.0972], ["Si", 0.381, 0.4672, 0.4094], ["O", 0.208, 0.8167, 0.7677], ["Si", 0.1763, 0.7269, 0.8666], ["O", 0.1835, 0.8559, 0.1361], ["Si", 0.1255, 0.8883, 0.0132], ["O", 0.5931, 0.8657, 0.1977], ["O", 0.588, 0.2287, 0.3871], ["O", 0.3913, 0.5001, 0.5426], ["O", 0.8622, 0.9495, 0.4767], ["Si", 0.9055, 0.1678, 0.7274], ["O", 0.3784, 0.3293, 0.6606], ["O", 0.7587, 0.2996, 0.9409], ["Si", 0.8232, 0.9692, 0.3456], ["O", 0.9969, 0.7856, 0.1948], ["O", 0.6539, 0.4374, 0.0585], ["O", 0.193, 0.4328, 0.5786], ["O", 0.2586, 0.4912, 0.9638], ["Tm", 0.6149, 0.3959, 0.4421], ["O", 0.7123, 0.4267, 0.3011], ["O", 0.7833, 0.2052, 0.6881], ["Si", 0.4511, 0.2475, 0.9686], ["O", 0.4222, 0.2125, 0.2221], ["O", 0.4841, 0.9161, 0.4319], ["Si", 0.1161, 0.1546, 0.4656], ["O", 0.5768, 0.239, 0.6826], ["O", 0.0535, 0.5223, 0.0694], ["O", 0.7725, 0.9396, 0.9721], ["Tm", 0.2018, 0.5152, 0.1887], ["O", 0.462, 0.7315, 0.8359], ["O", 0.9992, 0.107, 0.4982], ["Si", 0.4513, 0.8113, 0.5078], ["O", 0.0587, 0.3849, 0.2276], ["O", 0.2239, 0.0366, 0.7455]]}, "run_times": ["r²SCAN and HSE06 on the channel's crystal in our DFT code (8 atoms): 26 s on 16 vCPUs (Intel Xeon).", "melt, quench and vibrations of the glass with PET-MAD, 6 runs (116 atoms): 1,670 to 2,416 s each on 4 vCPUs (AMD EPYC, Intel Xeon).", "r²SCAN relaxation of the glass in our DFT code, 6 runs (116 atoms): 146 to 759 s each on 16 vCPUs (AMD EPYC, Intel Xeon).", "levels of the glass in our DFT code, once with HSE06 and twice with dielectric-dependent PBE0, 6 runs (116 atoms): 254 to 1,258 s each on 16 vCPUs (AMD EPYC, Intel Xeon).", "melt and quench of the insulator on the channel with PET-MAD, 10 runs (220 atoms): 534 to 1,383 s each on 16 vCPUs (AMD EPYC, Intel Xeon).", "r²SCAN relaxation of the stack in our DFT code, 10 runs (220 atoms): 83 to 177 s each on 16 vCPUs (AMD EPYC, Intel Xeon)."]}